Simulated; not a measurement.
{"series": "The ions of MoCl2X (X doubly bound), in the gas", "what_changes": "the ligand X", "about": "These values are gathered from the members' own records, and the series may have further members that aren't given here. A pair of members is compared in the methods that have both. The methods disagree on it if two put it in opposite orders, each by more than any stated margin, and it's otherwise too close to tell if one is within that margin. Signs are counted likewise. A percentage is null where the mean size is within the margin. Agreement between methods doesn't show that they're right.", "quantities": [{"quantity": "the vertical ionisation energy, in eV", "methods_and_checks": ["Single points in PySCF, in a triple-zeta basis with diffuse functions (quadruple zeta for CCSD(T)), on ωB97X-D3(BJ) structures, with a shared spin–orbit shift and, unless the value is vertical, zero-point energy. A member may never have been made. The check that follows covers only the members that are marked as within it. On 24 measured vertical ionisation energies of transition metals' compounds (d⁰ and d¹⁰ halides and oxides, metallocenes and two carbonyls), ωB97M-V is off by a mean of 0.22 eV (2.3%), which passes the limit of 5% that was set beforehand, as do its trends."], "members": [{"member": "MoOCl2 (X = O)", "ωB97M-V": 9.66, "PBE0-D3(BJ)": 9.53, "r²SCAN-D4": 9.23, "B2GP-PLYP-D3(BJ)": 9.29, "CCSD(T)": 9.41}, {"member": "MoSCl2 (X = S)", "note": "In the reference determinant of B2GP-PLYP-D3(BJ), MoSCl2⁺ at the neutral's structure is a mixture of spins (⟨S²⟩ is 1.14, against 0.75 for a pure doublet), which makes B2GP-PLYP-D3(BJ) less sure. In the reference determinant of B2GP-PLYP-D3(BJ), MoSCl2 is a mixture of spins (⟨S²⟩ is 2.22, against 2.00 for a pure triplet), which makes B2GP-PLYP-D3(BJ) less sure.", "ωB97M-V": 9.08, "PBE0-D3(BJ)": 8.99, "r²SCAN-D4": 8.76, "B2GP-PLYP-D3(BJ)": 8.96, "CCSD(T)": 8.87}, {"member": "Mo(NtBu)Cl2 (X = NtBu, tert-butylimido)", "note": "In the reference determinant of B2GP-PLYP-D3(BJ), Mo(NtBu)Cl2⁺ at the neutral's structure is a mixture of spins (⟨S²⟩ is 0.96, against 0.75 for a pure doublet), which makes B2GP-PLYP-D3(BJ) less sure.", "ωB97M-V": 8.3, "PBE0-D3(BJ)": 8.15, "r²SCAN-D4": 7.9, "B2GP-PLYP-D3(BJ)": 8.1}], "agreement": {"margin": 0.05, "all methods": {"on_each_member's_sign": {"agree": 3, "disagree": 0}, "on_each_pair's_order": {"agree": 3, "disagree": 0}}, "PBE0-D3(BJ) against ωB97M-V": {"on_each_member's_sign": {"agree": 3, "disagree": 0}, "on_each_pair's_order": {"agree": 3, "disagree": 0}, "mean_difference": -0.123, "mean_absolute_difference_as_percent_of_the_mean_size": 1.4, "mean_absolute_difference_in_changes_between_members_as_percent_of_their_mean_size": 4.4}, "r²SCAN-D4 against ωB97M-V": {"on_each_member's_sign": {"agree": 3, "disagree": 0}, "on_each_pair's_order": {"agree": 3, "disagree": 0}, "mean_difference": -0.383, "mean_absolute_difference_as_percent_of_the_mean_size": 4.3, "mean_absolute_difference_in_changes_between_members_as_percent_of_their_mean_size": 8.1}, "B2GP-PLYP-D3(BJ) against ωB97M-V": {"on_each_member's_sign": {"agree": 3, "disagree": 0}, "on_each_pair's_order": {"agree": 3, "disagree": 0}, "mean_difference": -0.23, "mean_absolute_difference_as_percent_of_the_mean_size": 2.6, "mean_absolute_difference_in_changes_between_members_as_percent_of_their_mean_size": 18.4}, "CCSD(T) against ωB97M-V": {"on_each_member's_sign": {"agree": 2, "disagree": 0}, "on_each_pair's_order": {"agree": 1, "disagree": 0}, "mean_difference": -0.23, "mean_absolute_difference_as_percent_of_the_mean_size": 2.5, "mean_absolute_difference_in_changes_between_members_as_percent_of_their_mean_size": 6.9}}}, {"quantity": "the adiabatic ionisation energy, in eV", "methods_and_checks": ["Single points in PySCF, in a triple-zeta basis with diffuse functions (quadruple zeta for CCSD(T)), on ωB97X-D3(BJ) structures, with a shared spin–orbit shift and, unless the value is vertical, zero-point energy. A member may never have been made. Each ion has the lowest form that any start reached. Other isomers weren't searched for, and may lie lower. The check that follows covers only the members that are marked as within it. On 23 measured adiabatic ionisation energies of transition metals' compounds (small oxides, carbonyls, Cp compounds and three monofluorides), ωB97M-V is off by a mean of 0.22 eV (2.9%), which passes the limit of 5% that was set beforehand, as do its trends."], "members": [{"member": "MoOCl2 (X = O)", "ωB97M-V": 9.34, "PBE0-D3(BJ)": 9.2, "r²SCAN-D4": 8.97, "B2GP-PLYP-D3(BJ)": 9.02, "CCSD(T)": 9.2}, {"member": "MoSCl2 (X = S)", "note": "In the reference determinant of B2GP-PLYP-D3(BJ), MoSCl2 is a mixture of spins (⟨S²⟩ is 2.22, against 2.00 for a pure triplet), which makes B2GP-PLYP-D3(BJ) less sure. In the reference determinant of B2GP-PLYP-D3(BJ), MoSCl2⁺ is a mixture of spins (⟨S²⟩ is 1.01, against 0.75 for a pure doublet), which makes B2GP-PLYP-D3(BJ) less sure.", "ωB97M-V": 8.83, "PBE0-D3(BJ)": 8.74, "r²SCAN-D4": 8.56, "B2GP-PLYP-D3(BJ)": 8.6, "CCSD(T)": 8.68}, {"member": "Mo(NtBu)Cl2 (X = NtBu, tert-butylimido)", "ωB97M-V": 7.97, "PBE0-D3(BJ)": 7.83, "r²SCAN-D4": 7.63, "B2GP-PLYP-D3(BJ)": 7.7}], "agreement": {"margin": 0.05, "all methods": {"on_each_member's_sign": {"agree": 3, "disagree": 0}, "on_each_pair's_order": {"agree": 3, "disagree": 0}}, "PBE0-D3(BJ) against ωB97M-V": {"on_each_member's_sign": {"agree": 3, "disagree": 0}, "on_each_pair's_order": {"agree": 3, "disagree": 0}, "mean_difference": -0.123, "mean_absolute_difference_as_percent_of_the_mean_size": 1.4, "mean_absolute_difference_in_changes_between_members_as_percent_of_their_mean_size": 3.6}, "r²SCAN-D4 against ωB97M-V": {"on_each_member's_sign": {"agree": 3, "disagree": 0}, "on_each_pair's_order": {"agree": 3, "disagree": 0}, "mean_difference": -0.327, "mean_absolute_difference_as_percent_of_the_mean_size": 3.7, "mean_absolute_difference_in_changes_between_members_as_percent_of_their_mean_size": 7.3}, "B2GP-PLYP-D3(BJ) against ωB97M-V": {"on_each_member's_sign": {"agree": 3, "disagree": 0}, "on_each_pair's_order": {"agree": 3, "disagree": 0}, "mean_difference": -0.273, "mean_absolute_difference_as_percent_of_the_mean_size": 3.1, "mean_absolute_difference_in_changes_between_members_as_percent_of_their_mean_size": 6.6}, "CCSD(T) against ωB97M-V": {"on_each_member's_sign": {"agree": 2, "disagree": 0}, "on_each_pair's_order": {"agree": 1, "disagree": 0}, "mean_difference": -0.145, "mean_absolute_difference_as_percent_of_the_mean_size": 1.6, "mean_absolute_difference_in_changes_between_members_as_percent_of_their_mean_size": 2.0}}}, {"quantity": "the adiabatic electron affinity, in eV", "methods_and_checks": ["Single points in PySCF, in a triple-zeta basis with diffuse functions (quadruple zeta for CCSD(T)), on ωB97X-D3(BJ) structures, with a shared spin–orbit shift and, unless the value is vertical, zero-point energy. A member may never have been made. Each ion has the lowest form that any start reached. Other isomers weren't searched for, and may lie lower. The check that follows covers only the members that are marked as within it. On 36 measured adiabatic electron affinities of transition metals' compounds (mostly oxides and carbonyls, with only two halides), ωB97M-V is off by a mean of 0.20 eV (9.8%), which passes the limit of 12% that was set beforehand, as do its trends."], "members": [{"member": "MoOCl2 (X = O)", "ωB97M-V": 2.21, "PBE0-D3(BJ)": 1.97, "r²SCAN-D4": 1.91, "B2GP-PLYP-D3(BJ)": 2.07, "CCSD(T)": 2.15}, {"member": "MoSCl2 (X = S)", "note": "In the reference determinant of B2GP-PLYP-D3(BJ), MoSCl2 is a mixture of spins (⟨S²⟩ is 2.22, against 2.00 for a pure triplet), which makes B2GP-PLYP-D3(BJ) less sure.", "ωB97M-V": 2.57, "PBE0-D3(BJ)": 2.49, "r²SCAN-D4": 2.38, "B2GP-PLYP-D3(BJ)": 2.4, "CCSD(T)": 2.44}, {"member": "Mo(NtBu)Cl2 (X = NtBu, tert-butylimido)", "note": "The methods disagree on the spin of Mo(NtBu)Cl2⁻: the quartet is lower in PBE0-D3(BJ) and r²SCAN-D4, by up to 0.05 eV. The relaxed Mo(NtBu)Cl2⁻ is taken as the doublet in every method.", "ωB97M-V": 1.59, "PBE0-D3(BJ)": 1.36, "r²SCAN-D4": 1.36, "B2GP-PLYP-D3(BJ)": 1.55}], "agreement": {"margin": 0.05, "all methods": {"on_each_member's_sign": {"agree": 3, "disagree": 0}, "on_each_pair's_order": {"agree": 3, "disagree": 0}}, "PBE0-D3(BJ) against ωB97M-V": {"on_each_member's_sign": {"agree": 3, "disagree": 0}, "on_each_pair's_order": {"agree": 3, "disagree": 0}, "mean_difference": -0.183, "mean_absolute_difference_as_percent_of_the_mean_size": 8.6, "mean_absolute_difference_in_changes_between_members_as_percent_of_their_mean_size": 16.3}, "r²SCAN-D4 against ωB97M-V": {"on_each_member's_sign": {"agree": 3, "disagree": 0}, "on_each_pair's_order": {"agree": 3, "disagree": 0}, "mean_difference": -0.24, "mean_absolute_difference_as_percent_of_the_mean_size": 11.3, "mean_absolute_difference_in_changes_between_members_as_percent_of_their_mean_size": 11.2}, "B2GP-PLYP-D3(BJ) against ωB97M-V": {"on_each_member's_sign": {"agree": 3, "disagree": 0}, "on_each_pair's_order": {"agree": 3, "disagree": 0}, "mean_difference": -0.117, "mean_absolute_difference_as_percent_of_the_mean_size": 5.5, "mean_absolute_difference_in_changes_between_members_as_percent_of_their_mean_size": 13.3}, "CCSD(T) against ωB97M-V": {"on_each_member's_sign": {"agree": 2, "disagree": 0}, "on_each_pair's_order": {"agree": 1, "disagree": 0}, "mean_difference": -0.095, "mean_absolute_difference_as_percent_of_the_mean_size": 4.0, "mean_absolute_difference_in_changes_between_members_as_percent_of_their_mean_size": 19.4}}}, {"quantity": "the peak of the total cross section for ionisation by electrons, in Å²", "methods_and_checks": ["The binary-encounter-Bethe (BEB) model, on PySCF's Hartree–Fock orbitals with its threshold moved to DFT's ionisation energy, or on G₀W₀'s levels from ωB97X-D3(BJ). Both have core potentials beyond Ne. On 1 measured peak cross section of a transition metal's compound, BEB on Hartree–Fock's levels is off by 0.30 Å² (2.0%), but that is too few to judge."], "members": [{"member": "MoOCl2 (X = O)", "BEB on Hartree–Fock's levels": 11.0, "BEB on G₀W₀'s levels": 12.8}, {"member": "MoSCl2 (X = S)", "note": "In the reference determinant of B2GP-PLYP-D3(BJ), MoSCl2 is a mixture of spins (⟨S²⟩ is 2.22, against 2.00 for a pure triplet), which makes B2GP-PLYP-D3(BJ) less sure.", "BEB on Hartree–Fock's levels": 13.5, "BEB on G₀W₀'s levels": 15.6}, {"member": "Mo(NtBu)Cl2 (X = NtBu, tert-butylimido)", "BEB on Hartree–Fock's levels": 22.0, "BEB on G₀W₀'s levels": 25.5}], "agreement": {"BEB on G₀W₀'s levels against BEB on Hartree–Fock's levels": {"on_each_member's_sign": {"agree": 3, "disagree": 0}, "on_each_pair's_order": {"agree": 3, "disagree": 0}, "mean_difference": 2.47, "mean_absolute_difference_as_percent_of_the_mean_size": 15.9, "mean_absolute_difference_in_changes_between_members_as_percent_of_their_mean_size": 15.5}}}, {"quantity": "the mean static electronic polarisability, in Å³", "methods_and_checks": ["ωB97M-V without its VV10 term, in PySCF, with all electrons in x2c-TZVPPall and diffuse functions. The polarisability is the electronic part alone, from the dipole in small static fields. The check that follows covers only the members that are marked as within it. On 16 measured polarisabilities (of hydrides, halides, three metallocenes and OsO4), ωB97M-V is off by a mean of 0.31 Å³ (3.6%), which passes the limit of 6% that was set beforehand, as do its trends."], "members": [{"member": "MoOCl2 (X = O)", "ωB97M-V": 10.3}, {"member": "MoSCl2 (X = S)", "note": "In the reference determinant of B2GP-PLYP-D3(BJ), MoSCl2 is a mixture of spins (⟨S²⟩ is 2.22, against 2.00 for a pure triplet), which makes B2GP-PLYP-D3(BJ) less sure.", "ωB97M-V": 13.6}, {"member": "Mo(NtBu)Cl2 (X = NtBu, tert-butylimido)", "ωB97M-V": 19.5}]}]}